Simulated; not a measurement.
{"formula": "K3HoSi2O7", "space_group": "P6_3/mcm", "property": "lattice thermal conductivity", "of": {"temperature_K": 600}, "method": {"name": "the phonons' Boltzmann equation with three-phonon, four-phonon and isotope scattering, and wave-like tunnelling between branches, on forces from r²SCAN", "program": "Our DFT code, phono3py 4.13 and FourPhonon 1.3, with our own scripts for the force constants", "known_error": "In our tests near 300 K, some in PBEsol, crystals that were too anharmonic for this method or had imaginary modes came out at 0.3 to 4 times the measured value."}, "notes": ["An element's sites are numbered in the order in which the structure lists them.", "Wavevectors q are in the reciprocal axes of the conventional cell.", "Our tests of these vibrations against measurement had no crystal with a partly filled 4f shell in the core.", "The remaining notes are on the crystal's structure and ground state.", "Ho is calculated as trivalent, with its 4f electrons held in the core, so their moment and levels are left out. Its PAW file is pslibrary's, regenerated with an added f projector that was set by agreement with VASP.", "The gap in r²SCAN is usually too narrow, but the 4f levels that are left out, above all Pr's and Tb's, can really lie inside a wide gap, and make the real one narrower still."], "caution": "Some of these results are doubtful; see the notes after them.", "values": {"conductivity_W_per_m_K": null}, "structure": {"cell": {"a": 9.828, "c": 14.315}, "sites": [["K", "2b", 0, 0, 0], ["K", "4c", "1/3", "2/3", 0.25], ["K", "12k", 0.3319, 0, 0.0905], ["Ho", "2a", 0, 0, 0.25], ["Ho", "4d", "1/3", "2/3", 0], ["Si", "12k", 0.3419, 0, 0.6428], ["O", "6g", 0.5914, 0, 0.25], ["O", "12k", 0.1771, 0, 0.648], ["O", "24l", 0.1558, 0.4777, 0.5914]], "relaxed_in": "r²SCAN", "starting_structure": "a measured one from the Crystallography Open Database"}, "ground_state": {"method": "r²SCAN", "program": "our DFT code", "energy_above_hull_meV_per_atom": 0, "magnetic_order_without_4f_moments": "none"}, "notes_on_the_results": {"notes": ["The conductivity isn't settled, since at 600 K the calculated widths of its phonons are on average 9.0% of their frequencies, and we trust this perturbation theory only up to 8%. Without four-phonon scattering, whose calculated rates are unsure once they are so high, the mean width would be 4.7%. The fitted force constants give no imaginary phonon.", "The solution itself came to 0.98 W/(m K), as a mean over directions. That and the figures below may be far off, and count as no values. In our tests, crystals that were too anharmonic mostly came out at 0.4 to 0.9 times their measured conductivities, but CuI at 4 times. The force constants were fitted to the forces in 20 randomly displaced supercells, with Born charges found by perturbation theory in our DFT code with r²SCAN.", "By direction, the solution came to 0.92 W/(m K) in the plane of a and b, and 1.08 along c.", "The heat capacity is 2.44 MJ/(m³ K). In displacements as large as classical thermal motion's, the cubic forces are 21% of the harmonic ones. The strongest bonds set that figure, which says little of a loosely held atom. Over all the modes, most of which carry little heat, the phonons' widths are on average 9.0% of their frequencies, and would be 4.7% without four-phonon scattering. Four-phonon collisions make 32% of the scattering of those that carry the heat.", "Half of the heat is carried by phonons below 52 cm⁻¹, and nine tenths below 353, in a spectrum that reaches 1061 and whose widest gap runs from 692 to 868. Half is carried by free paths of over 4.7 nm, in modes that hold 0.34% of the heat capacity. Half is carried by phonons that are faster than 3.1 km/s, and half by those that live longer than 1.5 ps. These medians follow whichever modes still carry the heat, so more scattering can raise them.", "By frequency, in steps of 100 cm⁻¹ from zero, the shares of the heat are 72, 10, 5, 4, 4 and 3%, with 2% above 600. By branch, counted from the lowest at each wavevector, the first 6 carry 21, 19, 11, 2, 7 and 1%, and the other 228 together 39%.", "These are the 8 modes with the largest shares of the heat on this mesh of 75 wavevectors, each with its number of equivalent wavevectors, its frequency, speed and lifetime, and their joint share: branch 3 at q = (1/5, 0, 0), ×6, 51 cm⁻¹, 6.1 km/s, 1.8 ps, 10.3%; branch 1 at q = (1/5, 0, 0), ×6, 28 cm⁻¹, 3.5 km/s, 4.8 ps, 9.0%; branch 2 at q = (1/5, 0, 1/3), ×12, 41 cm⁻¹, 3.2 km/s, 2.6 ps, 7.8%; branch 5 at q = (0, 0, 1/3), ×2, 52 cm⁻¹, 6.3 km/s, 2.2 ps, 5.5%; branch 1 at q = (1/5, 0, 1/3), ×12, 40 cm⁻¹, 3.4 km/s, 1.6 ps, 5.2%; branch 2 at q = (1/5, 0, 0), ×6, 29 cm⁻¹, 3.7 km/s, 1.8 ps, 3.6%; branch 7 at q = (1/5, 0, 1/3), ×12, 68 cm⁻¹, 4.2 km/s, 0.69 ps, 3.4%; branch 1 at q = (0, 0, 1/3), ×2, 28 cm⁻¹, 3.3 km/s, 4.9 ps, 3.3%. The modes nearest Γ also stand for the longer waves that the mesh misses, so their shares, and those of the lowest frequencies, depend on the mesh. The four-phonon rates are sampled at random, so the lifetime and share of a mode that is scattered mostly that way can be far off.", "It would be 24% higher without four-phonon scattering, 1% higher with one isotope of each element, and the same by relaxation times. Tunnelling between modes gives 68% of it, or 0.66 W/(m K), which is left out of the shares of the heat above. Our own correction for the longest sound waves, which phono3py's mesh samples poorly, gives 7% of the conductivity. In grains of 100 nm, whose walls scatter every phonon, it is 0.95 W/(m K), or 97% as much. That includes 0.66 W/(m K) of tunnelling, which was calculated again with the walls' scattering added to the modes' widths. Of the heat in those grains, tunnelling aside, half is carried below 52 cm⁻¹ and nine tenths below 428, and the lowest three branches carry 49%. With tunnelling, the conductivity within such a grain is 0.90 W/(m K) along a, 0.90 along b and 1.05 along c. Tunnelling isn't calculated again for the mean values without four-phonon scattering and with one isotope of each element, but is held at 0.66 W/(m K).", "By the fitted force constants, the lowest optical mode at Γ is 57 cm⁻¹, with 58% of its kinetic energy on O (29% on O3 and 26% on O1) and 37% on Ho (37% on Ho2); and the lowest mode of the waves that double the cell, at A, is 39 cm⁻¹, moving the atoms mostly perpendicular to c, with 36% of its kinetic energy on Ho (24% on Ho2 and 11% on Ho1), 28% on K (19% on K3), 25% on O (16% on O3) and 11% on Si. Under 40 cm⁻¹ the fit can be off by tens of cm⁻¹, and can hide a weak instability. A mode can be low because its atoms are heavy, so these shares needn't show which atom is held most loosely.", "At 600 K its phonons are strongly damped. Heat then also shifts their frequencies, which is left out, and can change the value by a third or more. The 4f levels of Ho, which scatter phonons and hold heat in a real crystal, are left out.", "A separate calculation of its harmonic spectrum, by frozen waves, found no imaginary mode at its own wavevectors."]}, "run_times": {"this_property": ["Drawing of randomly displaced supercells: 6 s on 4 vCPUs (AMD EPYC).", "Our DFT code, r²SCAN single point, 22 runs: from 23 s (234 atoms, 1 k-point) to 2.1 min (390 atoms, 2 k-points) on 16 vCPUs (AMD EPYC), summing to 23 min.", "Our DFT code, r²SCAN DFPT permittivity and Born charges with their ground state (78 atoms, 18 k-points): 13 min on 16 vCPUs (AMD EPYC).", "phono3py and FourPhonon, phonon Boltzmann transport with three-phonon scattering and randomly sampled four-phonon processes, after a fit of force constants to given forces (78 atoms, 75 three-phonon q-points): 11 min on 16 vCPUs (AMD EPYC).", "Together these used 13 vCPU-hours."]}}